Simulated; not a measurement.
{"material": "Zr₆FeAl₂ on Ge(111)", "family": "metallic compounds on silicon and germanium", "design": {"semiconductor": "Ge", "face": "(111)", "contact": "Zr6FeAl2"}, "name": "Zr₆FeAl₂ on Ge(111)", "semiconductor": "Ge", "semiconductor_face": "(111)", "contact": "Zr6FeAl2", "contact_structure": "relaxed from COD 8104156", "contact_space_group": "P-62m", "spin": "none, so any magnetic order is left out", "terminating_element": null, "segregated_element": null, "method": "Periodic cells of alternating semiconductor and contact, each with two interfaces and its own orientation of the contact, which takes the strain. The learned potential PET-MAD chose each cell's endings and arrangement. Our DFT code then relaxed all but the semiconductor's middle in r²SCAN (PAW, 480 eV). A barrier joins r²SCAN's Fermi level to the bulk's HSE06 band edges through the electrostatic potential in that middle, with spin–orbit coupling in the valence edge. It and the interface energy are means of the cell's two interfaces. The interface energy is against the bulk semiconductor and the strained contact, whose strain energy is the learned potential's, at the chemical potentials given, which are in the middle of any range that is left free, and against the pure element for any added atoms. That with no reservoir has each cell at the potentials that favour it least, of those that the two crystals allow. A relaxation has settled once its forces are under 0.12 eV/Å and the next step promises under 0.03 eV, or once they are under 0.35 eV/Å and two steps have gained under 0.03 eV.", "check_against_measurements": {"summary": "This method failed its comparison with measurements on such contacts. Against published barriers of 12 compound contacts on Si and Ge, half of them sputtered nitrides and most with one reading, it was 0.30 eV off (root mean square). The difference between two contacts was 0.36 eV off, which is worse than the 0.26 eV of predicting none, and had the right sign in only 7 of 18 pairs that differ by 0.2 eV or more. Three of the nitrides, including the worst miss, had an amorphous layer at the interface, which the calculation lacks, but it fails without them too. SiGe and interface energies are unchecked. So these values are this method's, and aren't known to be a real contact's.", "properties": {}}, "known_limit": "In the comparison with measurements, six of the seven contacts on Ge whose electron barriers were calculated under 0.35 eV measure 0.49 to 0.60 eV. So a low calculated electron barrier on Ge, or a high one for holes, is probably not a real contact's.", "notes": ["every interface is clean and at 0 K; the search lets the outer 3 to 4 Å of each crystal mix, which for a reactive metal can take up most or all of the contact, as that may be only 11 Å thick", "the search is short and can miss the lowest arrangement, and the barriers have no image lowering or band bending", "the k-mesh is shifted to leave out the zone's centre, so states at a band's very edge aren't sampled; a negative barrier means that the Fermi level lies in the band, and its size is rough", "VASP supplied the band edges' small steps from the k-mesh to the true extrema, and the spin–orbit shift"], "caution": "Some of these results are doubtful; see the notes after them.", "electron_barrier_eV": 0.47, "hole_barrier_eV": 0.18, "hse06_band_gap_eV": 0.65, "interface_energy_J_per_m2": -0.41, "interface_energy_with_no_reservoir_J_per_m2": -0.24, "values_are": "means over the cells", "cells_without_a_result": 0, "barrier_standard_error_eV": 0.11, "barrier_standard_error_is": "from these cells' scatter", "chemical_potentials_against_the_elements_eV": {"Ge": 0.0, "Zr": -0.14, "Fe": -0.82, "Al": -0.41}, "cells": [{"contact_face": "(0001)", "contact_strains_percent": [0.9, 0.9], "area_angstrom2": 55.8, "formula": "Al10Fe4Ge59Zr29", "electron_barrier_eV": 0.58, "hole_barrier_eV": 0.07, "interface_energy_J_per_m2": -0.58, "rough_electron_barriers_at_the_semiconductors_upper_and_lower_faces_from_the_field_in_its_middle_eV": [0.42, 0.74], "k_mesh": [4, 4, 1], "largest_force_eV_per_angstrom": 0.118, "relaxation_settled": true, "thickest_mixed_layer_angstrom": 2.1, "contact_atoms": 43, "contact_atoms_over_3.6_angstrom_from_the_semiconductors": 21, "structure_from_the_learned_potential": {"lattice_angstrom": [[8.027, 0.0, 0.0], [-4.013, 6.951, 0.0], [4.043, -2.131, 39.347]], "species": ["Al", "Al", "Zr", "Zr", "Zr", "Zr", "Zr", "Zr", "Fe", "Al", "Al", "Zr", "Zr", "Zr", "Ge", "Ge", "Ge", "Ge", "Zr", "Zr", "Ge", "Ge", "Ge", "Ge", "Ge", "Ge", "Ge", "Ge", "Ge", "Ge", "Ge", "Ge", "Ge", "Ge", "Ge", "Ge", "Ge", "Ge", "Ge", "Ge", "Ge", "Ge", "Ge", "Ge", "Ge", "Ge", "Ge", "Ge", "Ge", "Ge", "Ge", "Ge", "Ge", "Ge", "Ge", "Ge", "Ge", "Ge", "Ge", "Ge", "Ge", "Ge", "Ge", "Ge", "Ge", "Ge", "Ge", "Ge", "Ge", "Ge", "Ge", "Ge", "Ge", "Zr", "Ge", "Zr", "Zr", "Al", "Al", "Fe", "Ge", "Zr", "Zr", "Zr", "Zr", "Al", "Zr", "Al", "Zr", "Fe", "Zr", "Zr", "Zr", "Zr", "Al", "Al", "Zr", "Zr", "Fe", "Zr", "Zr", "Zr"], "cartesian_positions_angstrom": [[2.014, 1.157, -17.406], [-1.996, 3.472, -17.456], [3.014, 4.083, -17.312], [0.042, 5.779, -17.311], [7.004, 0.552, -17.31], [0.447, 3.038, -15.788], [4.431, 1.571, -15.789], [-2.846, 5.808, -15.79], [2.017, 5.789, -15.674], [-1.997, 3.471, -14.364], [2.017, 1.158, -14.246], [2.988, 4.095, -13.81], [0.061, 5.797, -13.808], [7.014, 0.533, -13.808], [0.41, 3.005, -13.003], [-2.795, 5.799, -13.004], [4.414, 1.622, -13.001], [2.015, 5.791, -11.668], [-2.002, 3.475, -11.418], [2.013, 1.146, -11.251], [3.21, 3.705, -10.921], [-0.386, 5.785, -10.919], [7.223, 0.923, -10.918], [2.043, 3.475, -8.684], [-0.012, 0.028, -8.685], [3.994, -0.024, -8.684], [-2.0, 3.475, -8.695], [2.005, 1.161, -7.822], [-0.013, 4.605, -7.799], [4.054, 4.636, -7.801], [6.001, 1.189, -7.8], [2.007, 1.158, -5.325], [0.0, 4.634, -5.325], [6.02, 1.158, -5.325], [4.013, 4.634, -5.325], [4.013, 2.317, -4.506], [2.007, 5.793, -4.506], [0.0, 2.317, -4.506], [-2.007, 5.793, -4.506], [4.013, 2.317, -2.048], [2.007, 5.793, -2.048], [0.0, 2.317, -2.048], [-2.007, 5.793, -2.048], [-2.007, 3.476, -1.229], [-4.013, 6.951, -1.229], [2.007, 3.476, -1.229], [0.0, 6.951, -1.229], [6.02, 3.476, 1.229], [4.013, 6.951, 1.229], [2.007, 3.476, 1.229], [0.0, 6.951, 1.229], [0.0, 4.634, 2.048], [2.007, 1.158, 2.048], [4.013, 4.634, 2.048], [6.02, 1.158, 2.048], [0.0, 4.634, 4.506], [2.007, 1.158, 4.506], [4.013, 4.634, 4.506], [6.02, 1.158, 4.506], [2.007, 5.793, 5.325], [4.013, 2.317, 5.325], [-2.007, 5.793, 5.325], [0.0, 2.317, 5.325], [1.969, 5.792, 7.769], [-0.042, 2.344, 7.79], [-1.98, 5.704, 7.787], [4.054, 2.285, 7.849], [4.027, 6.933, 8.478], [2.001, 3.483, 8.585], [-0.015, 6.889, 8.725], [-1.993, 3.45, 8.918], [1.04, 3.692, 10.86], [-3.648, 6.693, 10.864], [3.932, 3.796, 11.135], [4.296, 1.028, 11.067], [-1.076, 5.516, 11.272], [6.864, 2.046, 11.654], [1.968, 6.033, 11.755], [1.939, 1.403, 12.3], [3.852, 2.714, 13.266], [-2.103, 3.976, 13.328], [1.388, 3.935, 13.633], [4.169, 6.256, 13.634], [4.492, 0.376, 13.761], [6.955, 2.013, 15.22], [2.02, 1.402, 15.127], [4.071, 3.719, 15.553], [2.062, 5.966, 15.687], [-1.057, 5.356, 15.46], [6.121, 3.619, 17.133], [1.126, 3.531, 16.997], [4.563, 6.549, 16.994], [4.353, 0.93, 17.013], [-0.975, 5.387, 18.741], [2.052, 1.36, 18.814], [2.044, 5.954, 18.587], [4.077, 3.679, 18.742], [7.034, 1.903, 18.71], [6.057, 3.65, 20.354], [1.22, 3.695, 20.349], [4.424, 6.412, 20.338], [4.489, 0.873, 20.341]]}, "structure_relaxed_in_r2scan": {"lattice_angstrom": [[8.027, 0.0, 0.0], [-4.013, 6.951, 0.0], [4.041, -2.199, 39.295]], "species": ["Al", "Al", "Zr", "Zr", "Zr", "Zr", "Zr", "Zr", "Fe", "Al", "Al", "Zr", "Zr", "Zr", "Ge", "Ge", "Ge", "Ge", "Zr", "Zr", "Ge", "Ge", "Ge", "Ge", "Ge", "Ge", "Ge", "Ge", "Ge", "Ge", "Ge", "Ge", "Ge", "Ge", "Ge", "Ge", "Ge", "Ge", "Ge", "Ge", "Ge", "Ge", "Ge", "Ge", "Ge", "Ge", "Ge", "Ge", "Ge", "Ge", "Ge", "Ge", "Ge", "Ge", "Ge", "Ge", "Ge", "Ge", "Ge", "Ge", "Ge", "Ge", "Ge", "Ge", "Ge", "Ge", "Ge", "Ge", "Ge", "Ge", "Ge", "Ge", "Ge", "Zr", "Ge", "Zr", "Zr", "Al", "Al", "Fe", "Ge", "Zr", "Zr", "Zr", "Zr", "Al", "Zr", "Al", "Zr", "Fe", "Zr", "Zr", "Zr", "Zr", "Al", "Al", "Zr", "Zr", "Fe", "Zr", "Zr", "Zr"], "cartesian_positions_angstrom": [[1.984, 1.152, -17.384], [-2.021, 3.462, -17.412], [2.996, 4.072, -17.302], [-0.003, 5.788, -17.291], [6.993, 0.559, -17.274], [0.424, 3.037, -15.78], [4.385, 1.592, -15.783], [-2.844, 5.799, -15.767], [1.982, 5.785, -15.696], [-2.011, 3.454, -14.333], [1.988, 1.156, -14.21], [2.969, 4.113, -13.824], [0.06, 5.783, -13.794], [6.964, 0.517, -13.832], [0.432, 3.022, -12.963], [-2.843, 5.842, -12.939], [4.414, 1.603, -12.974], [2.021, 5.806, -11.696], [-1.986, 3.48, -11.374], [2.043, 1.182, -11.173], [3.268, 3.744, -10.933], [-0.392, 5.79, -10.925], [7.256, 0.958, -10.928], [2.037, 3.465, -8.704], [-0.005, 0.002, -8.681], [4.026, -0.034, -8.677], [-1.997, 3.475, -8.676], [2.016, 1.146, -7.827], [-0.008, 4.598, -7.792], [4.048, 4.615, -7.79], [6.019, 1.187, -7.795], [2.007, 1.158, -5.325], [0.0, 4.634, -5.325], [6.02, 1.158, -5.325], [4.013, 4.634, -5.325], [4.013, 2.317, -4.506], [2.007, 5.793, -4.506], [0.0, 2.317, -4.506], [-2.007, 5.793, -4.506], [4.013, 2.317, -2.048], [2.007, 5.793, -2.048], [0.0, 2.317, -2.048], [-2.007, 5.793, -2.048], [-2.007, 3.476, -1.229], [-4.013, 6.951, -1.229], [2.007, 3.476, -1.229], [0.0, 6.951, -1.229], [6.02, 3.476, 1.229], [4.013, 6.951, 1.229], [2.007, 3.476, 1.229], [0.0, 6.951, 1.229], [0.0, 4.634, 2.048], [2.007, 1.158, 2.048], [4.013, 4.634, 2.048], [6.02, 1.158, 2.048], [0.0, 4.634, 4.506], [2.007, 1.158, 4.506], [4.013, 4.634, 4.506], [6.02, 1.158, 4.506], [2.007, 5.793, 5.325], [4.013, 2.317, 5.325], [-2.007, 5.793, 5.325], [0.0, 2.317, 5.325], [1.98, 5.798, 7.771], [-0.069, 2.368, 7.794], [-2.005, 5.72, 7.801], [4.061, 2.313, 7.833], [4.011, 6.968, 8.498], [1.987, 3.48, 8.571], [-0.02, 6.923, 8.676], [-2.017, 3.482, 8.958], [1.056, 3.67, 10.861], [-3.654, 6.577, 10.882], [3.92, 3.741, 11.19], [4.377, 0.94, 11.032], [-1.051, 5.492, 11.272], [6.869, 2.006, 11.615], [1.997, 5.965, 11.881], [1.987, 1.372, 12.238], [4.092, 2.535, 13.138], [-2.008, 3.957, 13.333], [1.209, 3.787, 13.614], [4.294, 6.322, 13.63], [4.306, 0.283, 13.729], [6.902, 1.918, 15.215], [1.976, 1.336, 15.195], [4.021, 3.627, 15.459], [2.04, 5.9, 15.553], [-1.094, 5.293, 15.533], [6.041, 3.519, 17.092], [1.101, 3.51, 16.968], [4.462, 6.443, 16.983], [4.374, 0.86, 16.998], [-1.02, 5.316, 18.711], [2.011, 1.283, 18.733], [2.006, 5.891, 18.586], [4.03, 3.596, 18.7], [7.034, 1.831, 18.679], [6.037, 3.585, 20.35], [1.185, 3.616, 20.336], [4.41, 6.336, 20.315], [4.454, 0.82, 20.301]]}}, {"contact_face": "(10-10)", "contact_strains_percent": [4.4, 0.9], "area_angstrom2": 55.8, "formula": "Al6Fe4Ge60Zr26", "electron_barrier_eV": 0.36, "hole_barrier_eV": 0.29, "interface_energy_J_per_m2": -0.23, "rough_electron_barriers_at_the_semiconductors_upper_and_lower_faces_from_the_field_in_its_middle_eV": [0.28, 0.44], "depth_of_the_deepest_atom_whose_bonding_differs_from_the_bulks_angstrom": 4.1, "k_mesh": [4, 4, 1], "largest_force_eV_per_angstrom": 0.088, "relaxation_settled": true, "thickest_mixed_layer_angstrom": 2.5, "contact_atoms": 36, "contact_atoms_over_3.6_angstrom_from_the_semiconductors": 18, "structure_from_the_learned_potential": {"lattice_angstrom": [[0.0, 6.951, 0.0], [-8.027, 0.0, 0.0], [1.652, -0.518, 37.218]], "species": ["Zr", "Zr", "Al", "Al", "Zr", "Zr", "Zr", "Ge", "Zr", "Ge", "Ge", "Ge", "Ge", "Ge", "Ge", "Ge", "Zr", "Ge", "Ge", "Ge", "Ge", "Ge", "Ge", "Ge", "Ge", "Ge", "Ge", "Ge", "Ge", "Ge", "Ge", "Ge", "Ge", "Ge", "Ge", "Ge", "Ge", "Ge", "Ge", "Ge", "Ge", "Ge", "Ge", "Ge", "Ge", "Ge", "Ge", "Ge", "Ge", "Ge", "Ge", "Ge", "Ge", "Ge", "Ge", "Ge", "Ge", "Ge", "Ge", "Ge", "Ge", "Ge", "Ge", "Ge", "Ge", "Zr", "Ge", "Ge", "Zr", "Ge", "Zr", "Ge", "Zr", "Fe", "Fe", "Zr", "Zr", "Zr", "Zr", "Zr", "Al", "Al", "Zr", "Zr", "Zr", "Zr", "Al", "Al", "Zr", "Zr", "Fe", "Fe", "Zr", "Zr", "Zr", "Zr"], "cartesian_positions_angstrom": [[-0.73, 6.66, -15.644], [-0.768, 3.17, -15.57], [-5.799, 6.486, -15.118], [-5.825, 3.372, -15.039], [-3.105, 4.973, -14.237], [-3.646, 1.5, -14.192], [-7.52, 4.891, -13.024], [-1.526, 7.006, -13.094], [-7.047, 1.383, -13.052], [-1.512, 2.939, -12.883], [-5.065, 6.34, -12.747], [-4.95, 3.672, -12.672], [-4.645, 1.448, -11.37], [-2.126, 5.014, -11.324], [-8.036, 6.503, -10.936], [-6.648, 3.071, -10.879], [-2.018, 1.397, -10.613], [-2.003, 3.569, -8.861], [-3.975, 0.014, -8.855], [-6.036, 3.486, -8.546], [-7.975, -0.01, -8.502], [-3.974, 4.677, -7.852], [-5.919, 1.155, -7.781], [-2.016, 1.188, -7.758], [-0.046, 4.605, -7.76], [-6.02, 1.158, -5.325], [0.0, 4.634, -5.325], [-2.007, 1.158, -5.325], [-4.013, 4.634, -5.325], [-4.013, 2.317, -4.506], [-6.02, 5.793, -4.506], [0.0, 2.317, -4.506], [-2.007, 5.793, -4.506], [-4.013, 2.317, -2.048], [-6.02, 5.793, -2.048], [0.0, 2.317, -2.048], [-2.007, 5.793, -2.048], [-2.007, 3.476, -1.229], [-4.013, 6.951, -1.229], [-6.02, 3.476, -1.229], [0.0, 6.951, -1.229], [-2.007, 3.476, 1.229], [-4.013, 6.951, 1.229], [-6.02, 3.476, 1.229], [0.0, 6.951, 1.229], [0.0, 4.634, 2.048], [-2.007, 1.158, 2.048], [-4.013, 4.634, 2.048], [-6.02, 1.158, 2.048], [0.0, 4.634, 4.506], [-2.007, 1.158, 4.506], [-4.013, 4.634, 4.506], [-6.02, 1.158, 4.506], [-6.02, 5.793, 5.325], [0.0, 2.317, 5.325], [-2.007, 5.793, 5.325], [-4.013, 2.317, 5.325], [-3.934, 2.222, 7.749], [-6.018, 5.848, 7.774], [-2.068, 5.81, 7.82], [-0.058, 2.335, 7.855], [-5.849, 3.48, 8.527], [-0.039, 6.965, 8.74], [-2.176, 3.525, 8.816], [-4.099, 0.036, 8.85], [-7.893, 4.408, 10.001], [-5.225, 4.29, 10.978], [-5.217, 1.04, 11.059], [-3.088, 6.109, 11.397], [-0.342, 6.589, 11.427], [-2.949, 2.674, 11.509], [-0.13, 2.318, 11.55], [-6.06, 6.113, 13.056], [-3.922, 4.474, 13.113], [-4.016, 0.806, 13.185], [-5.976, 2.709, 13.225], [-0.926, 4.426, 13.256], [-0.974, 0.959, 13.655], [-3.154, 6.107, 14.912], [-3.16, 2.713, 14.888], [-0.03, 5.959, 15.548], [-0.039, 2.885, 15.573], [-5.609, 4.418, 15.975], [-5.814, 0.926, 15.858], [-1.798, 4.42, 17.388], [-1.597, 0.944, 17.272], [-4.101, 6.337, 17.752], [-4.093, 2.489, 17.736], [-7.138, 6.152, 18.364], [-7.129, 2.677, 18.376], [-0.163, 4.389, 20.022], [-0.142, 0.969, 19.969], [-4.94, 4.39, 19.837], [-4.9, 0.959, 20.118], [-2.033, 6.168, 20.043], [-2.069, 2.681, 20.075]]}, "structure_relaxed_in_r2scan": {"lattice_angstrom": [[0.0, 6.951, 0.0], [-8.027, 0.0, 0.0], [1.632, -0.57, 37.154]], "species": ["Zr", "Zr", "Al", "Al", "Zr", "Zr", "Zr", "Ge", "Zr", "Ge", "Ge", "Ge", "Ge", "Ge", "Ge", "Ge", "Zr", "Ge", "Ge", "Ge", "Ge", "Ge", "Ge", "Ge", "Ge", "Ge", "Ge", "Ge", "Ge", "Ge", "Ge", "Ge", "Ge", "Ge", "Ge", "Ge", "Ge", "Ge", "Ge", "Ge", "Ge", "Ge", "Ge", "Ge", "Ge", "Ge", "Ge", "Ge", "Ge", "Ge", "Ge", "Ge", "Ge", "Ge", "Ge", "Ge", "Ge", "Ge", "Ge", "Ge", "Ge", "Ge", "Ge", "Ge", "Ge", "Zr", "Ge", "Ge", "Zr", "Ge", "Zr", "Ge", "Zr", "Fe", "Fe", "Zr", "Zr", "Zr", "Zr", "Zr", "Al", "Al", "Zr", "Zr", "Zr", "Zr", "Al", "Al", "Zr", "Zr", "Fe", "Fe", "Zr", "Zr", "Zr", "Zr"], "cartesian_positions_angstrom": [[-0.693, 6.652, -15.608], [-0.75, 3.165, -15.505], [-5.743, 6.51, -15.064], [-5.775, 3.368, -15.004], [-3.036, 4.967, -14.107], [-3.556, 1.477, -14.152], [-7.487, 4.872, -12.99], [-1.424, 6.984, -13.082], [-6.993, 1.385, -12.992], [-1.446, 2.916, -12.801], [-5.034, 6.381, -12.714], [-4.93, 3.604, -12.679], [-4.567, 1.467, -11.29], [-2.065, 5.129, -11.292], [-7.894, 6.424, -10.867], [-6.581, 3.008, -10.814], [-1.963, 1.27, -10.598], [-2.034, 3.582, -8.93], [-4.004, 0.024, -8.812], [-6.038, 3.512, -8.501], [-7.989, -0.012, -8.47], [-3.962, 4.672, -7.845], [-5.94, 1.171, -7.768], [-2.058, 1.194, -7.764], [-0.095, 4.584, -7.766], [-6.02, 1.158, -5.325], [0.0, 4.634, -5.325], [-2.007, 1.158, -5.325], [-4.013, 4.634, -5.325], [-4.013, 2.317, -4.506], [-6.02, 5.793, -4.506], [0.0, 2.317, -4.506], [-2.007, 5.793, -4.506], [-4.013, 2.317, -2.048], [-6.02, 5.793, -2.048], [0.0, 2.317, -2.048], [-2.007, 5.793, -2.048], [-2.007, 3.476, -1.229], [-4.013, 6.951, -1.229], [-6.02, 3.476, -1.229], [0.0, 6.951, -1.229], [-2.007, 3.476, 1.229], [-4.013, 6.951, 1.229], [-6.02, 3.476, 1.229], [0.0, 6.951, 1.229], [0.0, 4.634, 2.048], [-2.007, 1.158, 2.048], [-4.013, 4.634, 2.048], [-6.02, 1.158, 2.048], [0.0, 4.634, 4.506], [-2.007, 1.158, 4.506], [-4.013, 4.634, 4.506], [-6.02, 1.158, 4.506], [-6.02, 5.793, 5.325], [0.0, 2.317, 5.325], [-2.007, 5.793, 5.325], [-4.013, 2.317, 5.325], [-3.932, 2.179, 7.751], [-6.03, 5.827, 7.776], [-2.063, 5.773, 7.814], [-0.036, 2.32, 7.85], [-5.849, 3.455, 8.472], [-0.054, 6.942, 8.754], [-2.174, 3.498, 8.817], [-4.081, -0.029, 8.854], [-7.89, 4.354, 10.014], [-5.231, 4.192, 10.909], [-5.134, 0.931, 11.143], [-3.119, 5.912, 11.419], [-0.392, 6.573, 11.398], [-2.938, 2.612, 11.472], [-0.149, 2.255, 11.507], [-6.068, 6.013, 13.047], [-3.856, 4.298, 13.148], [-4.085, 0.826, 13.322], [-6.004, 2.661, 13.201], [-0.91, 4.372, 13.171], [-0.957, 0.906, 13.647], [-3.141, 6.075, 14.858], [-3.116, 2.645, 14.892], [-0.038, 5.876, 15.501], [-0.04, 2.864, 15.532], [-5.588, 4.378, 15.976], [-5.787, 0.863, 15.819], [-1.782, 4.376, 17.363], [-1.57, 0.887, 17.261], [-4.076, 6.297, 17.738], [-4.076, 2.435, 17.73], [-7.11, 6.095, 18.32], [-7.109, 2.616, 18.345], [-0.073, 4.327, 19.978], [-0.145, 0.909, 19.927], [-4.928, 4.348, 19.838], [-4.874, 0.909, 20.101], [-1.995, 6.1, 20.037], [-2.037, 2.634, 20.059]]}}], "notes_on_the_results": {"notes": ["at hole barriers under 0.02 eV the Fermi level is inside r²SCAN's own valence band, whose holes may hold the barrier up", "in all of its cells the two crystals have mixed, so the interface isn't abrupt: the barrier there is that of the mixed layer found, and not of the contact's own crystal and face, and the interface energy includes the heat of that reaction, as far as this thin cell and short search let it go", "the search could add or remove atoms at the chemical potentials given, as if from a reservoir, and the interface energy includes what that gained; had the two crystals been their only source, with pure elements left over, the same cells would give −0.24 J/m², or less if those elements reacted in turn"]}, "run_times": ["structure search with the learned potential PET-MAD, 2 runs (96 to 102 atoms): 572 to 599 s each on 16 vCPUs (AMD EPYC).", "r²SCAN relaxation in our DFT code, 2 runs (96 to 102 atoms): 180 to 280 s each on 16 vCPUs (AMD EPYC).", "r²SCAN single point in our DFT code (102 atoms): 481 s on 16 vCPUs (AMD EPYC).", "r²SCAN single point in our DFT code (96 atoms): 112 s on 16 vCPUs (AMD EPYC)."]}